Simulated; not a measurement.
{"fragment": "Ta(NH2)Br4", "formula": "TaH2NBr4", "face": "ε-TaN(10-11)", "about": "Part of a network of reactions for the thermal atomic layer deposition of TaN on itself. The slab was cut from the crystal at rev-vdW-DF2's lattice (a = 5.210, c = 2.913 Å), and is 9.2 Å thick, with its lowest 58% of atoms held and N outermost. In rev-vdW-DF2 it had the lowest surface energy of 12 endings with the film's own formula, of 4 low-index faces that aren't polar, each in its smallest cell. In rev-vdW-DF2's tests of this slab with Cl, CO and an adatom, a finer k-mesh than the energies' moved an energy of adsorption by up to 0.02 eV (0.7%), a wider cell (where the site was the same) by 0.006 eV (0.3%), and more held layers by 0.03 eV (1.1%), where the percentages are of those energies' mean size. Vibrations are taken on a rigid slab, so by the reduced mass the stretch of a bond to one of its N, other than H's, can be a quarter or more too low. The film is taken to be this form of the crystal, though it may grow in another, or be amorphous.", "method": "Plane-wave PAW DFT. rev-vdW-DF2 made the structures and vibrations, from starts that learned potentials proposed, and r²SCAN+rVV10, optB88-vdW and RPBE are single points on those structures. optB88-vdW is close kin to rev-vdW-DF2, so their agreement shows little, and RPBE has no dispersion, so it binds large fragments too weakly. A star marks what is adsorbed. Each fragment is alone in its cell on a clean face, where a film that grows is crowded and rough. Energies are electronic, with no zero-point energy unless they say so. The slab is Ta48N48, with its lowest 56 atoms held, in a cell of 1.12 nm² by 27.5 Å, with a dipole correction. Its k-mesh is 2×2 shifted for structures and 3×3 shifted for energies, which are extrapolated from a Gaussian smearing of 0.2 eV. Each energy had a search for lower electronic states. rev-vdW-DF2's also tested for a magnet, and the other methods have spin only where it found one. Free molecules and solids were relaxed in rev-vdW-DF2 too, in cells and meshes of their own, and each method has one cutoff for them and the slab. Atoms count as bonded within 1.22 times the sum of their covalent radii plus 0.1 Å, and hollows of different stacking aren't told apart. Wavenumbers are with the slab held still, so by the reduced mass the stretch of a bond to one of its atoms is too low, by up to about half where that atom is much the lighter.", "search": "The learned potential PET-MAD relaxed 112 starts, which were made by docking it at random sites. It then tried 96 changes to the lowest. Another learned potential relaxed 144 more starts. DFT relaxed 5 of the proposed structures.", "known_errors": ["Against 9 binding energies of H, O and small molecules on Ru, Rh and Ir, derived from measurements, the mean absolute error was 0.33 eV (29% of the mean size) in rev-vdW-DF2, 0.49 (43%) in r²SCAN+rVV10, 0.33 (29%) in optB88-vdW and 0.29 (25%) in RPBE. In rev-vdW-DF2, all of them were too strong. RPBE's error is mostly that of NH₃ and two alkanes, which it binds too weakly or not at all. In rev-vdW-DF2, 7 differences between them of over 0.2 eV (0.61 on average) were 25% off, and 100% had the right sign. So rev-vdW-DF2 missed our pass mark (0.2 eV and 25%, with differences under 50% off and 85% right in sign). Trends between faces are barely tested. No measured case had a halogen, a precursor or a large ligand, or was on Mo or a compound.", "In all 26 whole reactions that were checked against tabulated enthalpies (of metal halides, carbonyls and RuO₄), all four methods put the way from the gaseous precursor to the film too far uphill, by a mean 1.6 to 1.9 eV a molecule (47% to 57% of the mean size). Their spread doesn't show this error, and how it's shared among the steps is unknown.", "A random 75 early fragments were searched again, about three times as hard and from another seed. In rev-vdW-DF2 that found a state over 0.1 eV lower (3% of a mean formation energy) in 6 of them, by at most 0.8 eV. The larger ones among them had had about 50 to 65 starts on PET-MAD, where later ones have 112."], "first_starts_that_became_something_else_on_PET-MAD": {"Ta(NH2)Br3* + Br*": 59, "Ta(NH2)Br2* + 2 Br*": 29, "TaBr3* + NH2* + Br*": 3, "TaBr2* + NH2* + 2 Br*": 2, "others": 1}, "run_times": ["a search for a fragment's poses with the learned potential PET-MAD (104 atoms): 996 s on 16 vCPUs (AMD EPYC).", "relaxations with a learned potential, and not DFT (104 atoms): 38 s on one shared H100.", "rev-vdW-DF2 relaxation of a slab, 6 runs (96 to 104 atoms): 72 to 1,166 s each on 16 vCPUs (AMD EPYC, Intel Xeon).", "rev-vdW-DF2 single point on a slab, with a search for lower electronic states, 2 runs (96 atoms): 88 to 674 s each on 16 vCPUs (AMD EPYC, Intel Xeon).", "r²SCAN+rVV10 single point on a slab, with a search for lower electronic states (96 atoms): 280 s on 16 vCPUs (AMD EPYC).", "optB88-vdW single point on a slab, with a search for lower electronic states (96 atoms): 127 s on 16 vCPUs (Intel Xeon).", "RPBE single point on a slab, with a search for lower electronic states (96 atoms): 103 s on 16 vCPUs (Intel Xeon)."]}